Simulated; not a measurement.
{"formula": "FePt6Cu2", "space_group": "P4_2/mnm", "property": "relaxed structure and formation energy", "method": {"name": "r²SCAN", "program": "our DFT code", "known_error": "On magnetic metals in our tests, it missed measured formation enthalpies by 0.08 eV per atom and volumes by 2% on average. Its competing phases and elements may have used any of our builds. Put on one zero, their energies agreed within 0.13 meV per atom in nine of ten, but about one magnetic run in fifty ended in another state."}, "notes": ["A learned potential took the relaxation's first steps, and DFT finished it. No distortion of lower symmetry was looked for, except any that an order of spins or orbitals brings, so the crystal may be unstable against one.", "The values with spin–orbit coupling rest on a further run, with no atom moved and the spins started along c. All the others leave it out. In our tests on six compounds, our DFT code and VASP differed by 0.01 eV per atom on average in the coupling's effect on the formation energy.", "The hull is built from a list of measured and predicted phases of these elements, in the same method. Most of those were relaxed by a learned potential and then loosely by DFT, which in a few left the potential's cell as it was.", "In our tests the cohesive energies of 22 transition metals missed by 0.4 eV per atom on average, and a compound carries its elements' errors in proportion.", "The states at the Fermi level are averaged over about 0.1 eV.", "A label such as Pt1 counts that element's sites, in the structure's order.", "The formation energy is relative to ferromagnetic bcc Fe, fcc Pt and fcc Cu.", "Our list of phases has no other structure of this formula, so none was compared.", "r²SCAN puts the magnetic metals Cr, Fe and Co too low in energy beside many of their compounds, so one that has been made can seem unstable, most of all where that element is among its competing phases. In our tests, the formation energies of CoSb, Co₂P, Zr₂Co, HfCo₂, FeGe, FeSi and Cr₃Si lay about 0.1 to 0.2 eV per atom above measured ones, but those of Pt's alloys with Cr or Fe (CrPt₃, FePt, FePt₃ and Fe₃Pt) lay about as far below.", "r²SCAN can give a metal moments that are too large, or that the real one lacks, and can choose the wrong order."], "values": {"formation_energy_eV_per_atom": -0.216, "energy_above_hull_meV_per_atom": 12, "cohesive_energy_eV_per_atom": 5.39, "band_gap_eV": 0.0, "states_at_fermi_level_per_eV_per_atom": 0.52, "unenhanced_sommerfeld_coefficient_mJ_per_K2_per_mol_of_atoms": 1.22, "density_g_per_cm3": 17.57, "volume_Å3_per_atom": 14.22, "magnetic_order": "ferromagnetic", "kind_of_order_is_decided_in_this_method": true, "net_moment_μB_per_formula_unit": 4.76, "formation_energy_with_spin_orbit_eV_per_atom": -0.198, "band_gap_with_spin_orbit_eV": 0.0, "states_at_fermi_level_with_spin_orbit_per_eV_per_atom": 0.55, "dimensions_of_bonding": 3, "is_polar": false, "nearest_neighbours_Å": {"Fe–Pt": 2.61, "Pt–Cu": 2.66}, "neighbours": {"Fe": "8 Pt (4 at 2.61 and 4 at 2.64 Å) and 4 Cu at 2.79 Å [cuboctahedron]", "Pt1": "2 Fe at 2.61 Å, 4 Cu (2 at 2.66 and 2 at 2.78 Å) and 6 Pt (4 at 2.72 and 2 at 2.79 Å) [cuboctahedron]", "Pt2": "1 Fe at 2.64 Å, 3 Cu (2 at 2.67 and 1 at 2.68 Å) and 8 Pt (2 at 2.72, 5 at 2.79 and 1 at 2.84 Å) [cuboctahedron]", "Cu": "10 Pt at 2.66 to 2.78 Å and 2 Fe at 2.79 Å [cuboctahedron]"}, "shortest_distances_of_other_pairs_Å": {"Fe–Fe": 3.89, "Cu–Cu": 3.89}, "lowest_mixture_of_other_formulas": [{"formula": "FePt6Cu", "space_group": "P4/mmm", "share_of_atoms": 0.444, "formation_energy_eV_per_atom": -0.224, "structure_is_from": "Alexandria"}, {"formula": "PtCu", "space_group": "R-3m", "share_of_atoms": 0.333, "formation_energy_eV_per_atom": -0.184, "structure_is_from": "the Materials Project"}, {"formula": "FePt3", "space_group": "Pm-3m", "share_of_atoms": 0.222, "formation_energy_eV_per_atom": -0.297, "structure_is_from": "the Materials Project"}], "energy_above_that_mixture_meV_per_atom": 12}, "structure": {"cell": {"a": 8.115, "c": 3.886}, "sites": [["Fe", "2a", 0, 0, 0], ["Pt", "4f", 0.348, 0.348, 0], ["Pt", "8i", 0.0055, 0.3252, 0], ["Cu", "4g", 0.3251, 0.6749, 0]], "relaxed_in": "r²SCAN", "before_relaxation": {"source": "a calculated one from the Alexandria database", "space_group": "P4_2/mnm", "cell": {"a": 8.188, "c": 3.918}, "sites": [["Fe", "2a", 0, 0, 0], ["Pt", "4f", 0.3467, 0.3467, 0], ["Pt", "8i", 0.0047, 0.3255, 0], ["Cu", "4g", 0.3273, 0.6727, 0]]}}, "run_times": {"relaxation_and_ground_state": ["The learned potential PET-OMat, first guess at the structure, which DFT may not use (18 atoms): 11 s on 4 vCPUs (Intel Xeon).", "Our DFT code, r²SCAN single point, 2 runs (18 atoms): 33 s (32 k-points, spin-polarised) and 50 s (180 k-points, light settings) on 4 vCPUs (Intel Xeon).", "Our DFT code, r²SCAN single point, 10 runs (spin-polarised): from 14 s (18 atoms, 180 k-points, light settings) to 3.8 min (72 atoms, 48 k-points, light settings) on 16 vCPUs (Intel Xeon), summing to 14 min.", "Our DFT code, r²SCAN relaxation (18 atoms, 160 k-points, spin-polarised, 5 steps): 19 s on 16 vCPUs (Intel Xeon).", "Our DFT code, r²SCAN single point with band energies (18 atoms, 448 k-points, bands at 109 k-points, spin-polarised): 99 s on 16 vCPUs (Intel Xeon).", "Our DFT code, r²SCAN single point with density of states (18 atoms, 108 k-points, 864-point k-mesh for the density of states, spin-polarised): 43 s on 16 vCPUs (Intel Xeon).", "Our DFT code, r²SCAN+SOC single point with density of states (18 atoms, 108 k-points, 864-point k-mesh for the density of states): 3.9 min on 16 vCPUs (Intel Xeon).", "Together these used 5.7 vCPU-hours."]}}